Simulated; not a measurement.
{"material": "amorphous SiO₂/largely crystalline HfO₂ with an oxide layer of 75% Dy and 25% Na", "family": "dipole layers between amorphous silica and largely crystalline hafnia", "design": {"dopant": "Na", "codopant": "Dy", "share": 75}, "added_cations_1e14_per_cm2": {"Dy": 5.44, "Na": 1.81}, "method": "Learned potentials made this structure. NEP89 quenched the two films, and PET-MAD relaxed them, and then, with every mass set to 25 u, melted the middle of the stack at 5000 K, held it at 3200 K for 4.5 ps, cooled it to 1400 K in 9 ps and then to 100 K, and relaxed it. r²SCAN in our DFT code at 500 eV (PAW, Γ point, dipole correction) then relaxed it for up to 12 steps, towards 0.12 eV/Å. Atoms tagged 0 stayed where the potentials put them, and those tagged 2 moved as one body. The undoped stacks' and crystalline oxides' values were calculated beforehand in our DFT code, with the same PAW files. A threshold shift is the vacuum step of a blank, which is the same stack with a layer of HfO₂, less this stack's. The learned potential is poor for open 4f shells, so it melted Y in place of Dy, and only the DFT relaxation tells the two apart. There Dy is trivalent, with its 4f electrons held in the core, so their levels are left out of the gap.", "check_against_measurements": "This method missed its check: for six elements, differences between mean shifts were 0.32 V off, where 0.25 was allowed and predicting no change gives 0.44. That supports a large change's direction, and not its size. The other quantities are unchecked. Measured with Dy alone, in other stacks: about −0.25 V from a 1 nm cap, of which an unknown share reached the interface (Van Elshocht et al., Journal of Vacuum Science and Technology B 27, 209, 2009). No measured shift was compared for Na.", "limits": "There is no silicon channel, gate metal or fixed charge, and the layer was put at the interface by hand. The potentials have no explicit long-range electrostatics. PET-MAD's energies favour large dipoles more than r²SCAN's do, so it probably exaggerates differences between layers. The slab's free faces can set its gap. The melt's height is fixed by an assumed volume for each oxide, which the added thickness mostly repeats.", "note": "This is one small glass. Its step scatters from glass to glass by 0.6 to 1.2 V, depending on the layer, so only the mean of many is a prediction. A state's shares are as our DFT code divides it among the atoms, and another division would give other shares.", "caution": "Some of these results are doubtful; see the notes after them.", "zero_of_the_shifts": "The blank only adds HfO₂ to HfO₂, which should shift nothing, yet its vacuum step lies 0.26 ± 0.05 V from that of the stack with no layer, for an unknown cause. So the zero of these shifts is unsure by about that much, and those from the blank were mostly more negative than the measured ones.", "threshold_shift_of_all_cells_V": {"mean": -0.84, "standard_error": 0.089, "cells": 127, "mean_from_the_stack_with_no_layer": -0.579}, "r2SCAN": {"vacuum_step_hafnia_less_silica_eV": -0.774, "slab_gap_eV": 4.311, "highest_filled_state_shares": {"O": 0.95, "Si": 0.0, "Hf": 0.04, "Dy": 0.01, "Na": 0.0}, "lowest_empty_state_shares": {"O": 0.65, "Si": 0.22, "Hf": 0.03, "Dy": 0.08, "Na": 0.02}, "threshold_shift_V": -0.202, "largest_force_left_eV_per_angstrom": 0.619, "dopants": {"Dy": {"effective_coordination_number": 4.81, "oxygen_bond_angstrom": 2.209, "share_of_its_oxygens_on_Si": 0.39, "share_of_its_oxygens_on_Hf": 0.61}, "Na": {"effective_coordination_number": 3.97, "oxygen_bond_angstrom": 2.441, "share_of_its_oxygens_on_Si": 0.56, "share_of_its_oxygens_on_Hf": 0.44}}, "Si_O_Si_bridges": 43, "oxygens_on_one_Si": 10, "O_O_bonds": 0}, "structure_from_the_learned_potentials": {"cell_angstrom": [10.5, 10.5, 29.0], "elements": "O O O O O O Si O Si Si Si O O O O O Si Si Si O O O O O O Si Si Si O O O Si O O O O Si O O O O Si O O O O Si Si O O Si Si O O Si O O O O O Si Si Si Si O O O Si O O O Si O O Hf O O Hf O Hf O O O Hf O Hf O O O O Hf O Hf Hf Hf Hf O O O O O O Hf O O O Hf O Hf O O O O Hf O O Hf Hf O O O Hf O O Hf O Hf O O O Hf Hf O O O Hf Hf O O O O Hf O O O O O Dy O O Na Dy Na Dy O Dy O Dy Dy O O O", "tags": "101110011011010001010010011000100001011110010000100011110011111001010101211122122221221112212111211211222111121122221212211221122111221221112221111111111111111111", "positions_angstrom": [[7.932, 2.612, 9.833], [5.072, 6.774, 6.449], [4.698, 6.545, 10.1], [7.809, 4.798, 11.44], [0.575, 8.795, 12.298], [7.881, 7.636, 6.112], [1.552, 8.604, 6.455], [6.857, 8.055, 10.827], [3.315, 5.631, 9.748], [4.148, 9.952, 6.287], [7.249, 9.605, 11.206], [5.444, 4.223, 15.85], [2.979, 3.093, 6.356], [3.804, 2.358, 12.754], [3.766, 5.393, 8.179], [9.77, 1.144, 8.544], [4.413, 2.364, 6.588], [5.626, 7.638, 15.874], [8.202, 1.289, 8.948], [3.48, 4.389, 10.824], [1.189, 4.68, 7.938], [5.832, 3.13, 6.28], [3.028, 9.604, 11.897], [2.469, 7.542, 7.319], [9.342, 5.638, 5.391], [9.599, 8.172, 12.515], [4.361, 10.012, 11.036], [9.357, 4.074, 5.838], [6.7, 7.83, 8.304], [0.802, 9.751, 7.318], [1.713, 6.17, 9.75], [0.252, 5.694, 8.799], [4.373, 0.968, 5.74], [9.897, 6.681, 7.799], [2.63, 5.498, 5.856], [10.276, 4.694, 12.377], [3.447, 0.871, 8.741], [8.225, 2.348, 12.409], [0.902, 9.899, 9.948], [5.818, 3.176, 11.299], [9.331, 7.016, 11.374], [7.42, 2.819, 6.56], [1.883, 1.278, 8.558], [4.754, 4.702, 13.184], [0.444, 3.66, 5.75], [4.423, 2.023, 8.176], [1.805, 4.212, 6.482], [0.62, 0.262, 8.557], [4.429, 8.665, 16.284], [3.784, 10.035, 7.88], [9.432, 7.019, 6.259], [6.34, 7.835, 6.726], [5.793, 10.208, 11.872], [9.776, 4.97, 9.806], [5.734, 7.737, 9.689], [5.017, 6.574, 14.799], [8.34, 2.939, 5.152], [7.462, 1.465, 7.493], [3.023, 4.882, 15.35], [3.862, 0.838, 10.287], [4.411, 3.624, 11.98], [9.314, 5.405, 11.291], [4.545, 5.004, 14.77], [3.541, 6.37, 6.904], [8.438, 3.956, 7.236], [7.683, 0.009, 9.893], [2.795, 9.296, 5.582], [7.428, 3.182, 11.293], [5.598, 9.187, 6.162], [1.055, 0.897, 12.124], [0.24, 7.899, 5.715], [1.391, 9.968, 11.529], [7.74, 3.144, 21.83], [3.567, 4.88, 20.16], [2.287, 6.644, 19.747], [5.988, 6.96, 17.346], [7.739, 10.145, 21.831], [3.901, 1.39, 22.327], [0.902, 6.909, 18.204], [1.236, 6.639, 23.422], [7.783, 1.392, 23.787], [10.268, 6.641, 22.028], [10.267, 3.141, 22.03], [2.218, 3.131, 19.695], [2.53, 4.89, 23.798], [1.236, 3.139, 23.423], [1.081, 4.847, 19.696], [0.556, 3.185, 14.614], [8.664, 9.829, 18.14], [7.783, 4.891, 23.785], [6.49, 3.138, 23.417], [3.606, 8.389, 20.168], [9.153, 4.89, 22.315], [10.009, 1.336, 18.202], [1.87, 3.302, 16.057], [7.396, 10.114, 19.712], [0.09, 1.389, 23.843], [8.884, 6.689, 18.218], [8.783, 3.454, 18.07], [5.344, 1.388, 23.848], [6.201, 2.901, 18.038], [6.219, 1.246, 15.32], [1.236, 10.138, 23.423], [0.089, 4.89, 23.844], [2.49, 6.643, 21.841], [6.326, 8.304, 19.703], [10.179, 5.027, 18.265], [8.872, 4.907, 20.2], [4.842, 1.408, 18.579], [10.266, 10.139, 22.032], [8.826, 1.388, 19.915], [3.615, 1.467, 20.211], [5.014, 10.139, 22.035], [6.49, 6.638, 23.416], [2.531, 1.393, 23.8], [5.343, 8.388, 23.848], [4.704, 8.494, 18.38], [9.153, 1.39, 22.315], [2.948, 1.732, 15.638], [2.488, 3.144, 21.84], [7.741, 6.643, 21.83], [7.556, 6.617, 19.732], [0.534, 5.093, 16.466], [2.531, 8.392, 23.797], [3.903, 8.389, 22.326], [8.836, 8.402, 20.249], [10.167, 8.409, 18.708], [5.343, 4.889, 23.848], [7.782, 8.391, 23.785], [0.864, 2.885, 17.84], [2.127, 10.223, 19.758], [7.508, 3.196, 19.659], [0.089, 8.388, 23.845], [5.014, 3.139, 22.035], [3.572, 6.733, 18.201], [6.49, 10.138, 23.417], [9.154, 8.389, 22.315], [9.491, 7.434, 13.924], [1.057, 1.444, 19.905], [6.293, 1.366, 20.021], [5.015, 6.638, 22.034], [3.901, 4.889, 22.327], [2.488, 10.145, 21.841], [0.69, 10.118, 18.148], [8.471, 9.391, 12.261], [6.083, 10.262, 18.019], [8.191, 4.647, 14.879], [4.33, 1.005, 14.308], [3.502, 3.054, 18.1], [6.399, 4.995, 19.59], [2.315, 6.914, 16.335], [10.053, 5.367, 14.553], [7.085, 6.411, 13.545], [4.864, 4.876, 18.054], [4.732, 8.993, 9.861], [7.422, 3.065, 16.045], [3.552, 10.246, 18.323], [7.463, 10.206, 16.216], [10.348, 2.48, 12.757], [8.963, 1.336, 16.457], [1.076, 8.471, 20.141], [6.868, 8.384, 15.191]]}, "structure_after_r2SCAN": {"cell_angstrom": [10.5, 10.5, 29.0], "elements": "O O O O O O Si O Si Si Si O O O O O Si Si Si O O O O O O Si Si Si O O O Si O O O O Si O O O O Si O O O O Si Si O O Si Si O O Si O O O O O Si Si Si Si O O O Si O O O Si O O Hf O O Hf O Hf O O O Hf O Hf O O O O Hf O Hf Hf Hf Hf O O O O O O Hf O O O Hf O Hf O O O O Hf O O Hf Hf O O O Hf O O Hf O Hf O O O Hf Hf O O O Hf Hf O O O O Hf O O O O O Dy O O Na Dy Na Dy O Dy O Dy Dy O O O", "tags": "101110011011010001010010011000100001011110010000100011110011111001010101211122122221221112212111211211222111121122221212211221122111221221112221111111111111111111", "positions_angstrom": [[7.722, 2.552, 9.842], [5.072, 6.774, 6.449], [4.639, 6.56, 10.103], [7.651, 4.791, 11.253], [0.61, 8.614, 12.196], [7.881, 7.636, 6.112], [1.552, 8.604, 6.455], [6.831, 8.018, 10.828], [3.25, 5.672, 9.705], [4.148, 9.952, 6.287], [7.271, 9.582, 11.14], [4.515, 5.01, 15.627], [2.979, 3.093, 6.356], [3.285, 2.541, 12.647], [3.766, 5.393, 8.179], [9.77, 1.144, 8.544], [4.413, 2.364, 6.588], [4.578, 8.266, 15.344], [8.202, 1.289, 8.948], [3.338, 4.361, 10.64], [1.189, 4.68, 7.938], [5.832, 3.13, 6.28], [3.059, 9.565, 11.873], [2.469, 7.542, 7.319], [9.342, 5.638, 5.391], [9.591, 8.104, 12.442], [4.397, 10.002, 11.025], [9.357, 4.074, 5.838], [6.7, 7.83, 8.304], [0.802, 9.751, 7.318], [1.652, 6.239, 9.704], [0.252, 5.694, 8.799], [4.373, 0.968, 5.74], [9.897, 6.681, 7.799], [2.63, 5.498, 5.856], [10.084, 4.576, 12.239], [3.447, 0.871, 8.741], [8.107, 2.388, 12.378], [0.874, 10.012, 10.024], [5.618, 3.243, 11.526], [9.265, 6.935, 11.328], [7.42, 2.819, 6.56], [1.883, 1.278, 8.558], [4.156, 4.99, 13.02], [0.444, 3.66, 5.75], [4.423, 2.023, 8.176], [1.805, 4.212, 6.482], [0.62, 0.262, 8.557], [3.574, 9.555, 15.591], [3.784, 10.035, 7.88], [9.432, 7.019, 6.259], [6.34, 7.835, 6.726], [5.855, 10.218, 11.77], [9.72, 4.911, 9.697], [5.714, 7.719, 9.682], [3.867, 7.183, 14.337], [8.34, 2.939, 5.152], [7.462, 1.465, 7.493], [2.066, 5.265, 14.914], [3.86, 0.821, 10.285], [4.099, 3.72, 11.961], [9.176, 5.331, 11.149], [3.604, 5.556, 14.44], [3.541, 6.37, 6.904], [8.438, 3.956, 7.236], [7.742, -0.055, 9.819], [2.795, 9.296, 5.582], [7.222, 3.187, 11.299], [5.598, 9.187, 6.162], [1.108, 0.683, 12.5], [0.24, 7.899, 5.715], [1.411, 9.888, 11.597], [6.523, 3.817, 21.415], [2.372, 5.621, 19.75], [1.117, 7.303, 19.302], [4.748, 7.678, 16.882], [6.522, 10.818, 21.416], [2.684, 2.063, 21.912], [-0.32, 7.528, 17.766], [0.019, 7.312, 23.008], [6.566, 2.065, 23.373], [9.051, 7.314, 21.614], [9.05, 3.814, 21.616], [0.981, 3.738, 19.336], [1.313, 5.563, 23.384], [0.019, 3.812, 23.008], [-0.12, 5.476, 19.28], [-0.165, 3.169, 14.574], [7.487, 10.473, 17.783], [6.566, 5.565, 23.371], [5.273, 3.812, 23.002], [2.434, 9.034, 19.727], [7.936, 5.564, 21.9], [8.82, 1.951, 17.84], [1.125, 3.718, 15.972], [6.167, 10.797, 19.311], [-1.127, 2.063, 23.428], [7.676, 7.344, 17.804], [7.673, 4.043, 17.689], [4.127, 2.062, 23.434], [5.031, 3.551, 17.642], [5.204, 1.744, 14.971], [0.019, 10.812, 23.008], [-1.128, 5.564, 23.43], [1.273, 7.316, 21.426], [5.118, 8.957, 19.253], [8.981, 5.711, 17.89], [7.687, 5.578, 19.777], [3.616, 2.072, 18.036], [9.049, 10.812, 21.617], [7.599, 2.042, 19.541], [2.412, 2.126, 19.732], [3.797, 10.813, 21.621], [5.273, 7.312, 23.001], [1.314, 2.066, 23.385], [4.126, 9.062, 23.433], [3.539, 9.168, 17.911], [7.936, 2.063, 21.9], [2.393, 2.205, 15.787], [1.271, 3.817, 21.425], [6.524, 7.317, 21.415], [6.377, 7.293, 19.349], [-0.397, 5.424, 16.224], [1.314, 9.065, 23.382], [2.686, 9.062, 21.911], [7.639, 9.044, 19.843], [8.984, 9.055, 18.314], [4.126, 5.563, 23.433], [6.565, 9.064, 23.37], [-0.154, 3.262, 17.526], [0.942, 10.86, 19.348], [6.31, 3.833, 19.247], [-1.128, 9.062, 23.43], [3.797, 3.813, 21.621], [2.333, 7.465, 17.673], [5.273, 10.812, 23.002], [7.937, 9.063, 21.9], [9.446, 7.462, 13.888], [-0.164, 2.039, 19.653], [5.051, 2.014, 19.573], [3.798, 7.312, 21.619], [2.684, 5.562, 21.912], [1.271, 10.819, 21.426], [-0.479, 10.751, 17.759], [8.529, 9.364, 12.15], [4.91, 10.925, 17.581], [7.27, 5.082, 14.557], [3.299, 1.122, 14.269], [2.329, 3.866, 17.756], [5.226, 5.67, 19.194], [0.892, 7.368, 15.736], [9.293, 5.272, 14.267], [6.415, 6.859, 13.408], [3.718, 5.631, 17.682], [4.737, 8.991, 9.825], [6.31, 3.587, 15.705], [2.358, 10.852, 17.884], [6.388, 10.72, 15.828], [10.231, 2.397, 12.644], [7.826, 1.895, 16.096], [-0.111, 9.097, 19.729], [6.014, 8.765, 14.767]]}, "notes_on_the_results": {"known_limit": "Where our DFT code holds a lanthanide's 4f shell in the core, it uses pslibrary's PAW files with an added f projector. That projector was set by agreement with VASP, so a repeat in VASP isn't wholly independent. "}, "run_times": ["melt and quench of 2 cells with the learned potential PET-MAD, 64 runs (162 atoms): 2,286 to 7,151 s each on 4 vCPUs (AMD EPYC, Intel Xeon).", "r²SCAN relaxation in our DFT code, 127 runs (162 atoms): 120 to 1,140 s each on 16 vCPUs (AMD EPYC, Intel Xeon).", "HSE06 single point in our DFT code, 4 runs (162 atoms): 818 to 1,476 s each on 16 vCPUs (Intel Xeon)."]}